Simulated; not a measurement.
{"formula": "CuMn2F9", "space_group": "C2/m", "property": "Bader charges", "method": {"name": "r²SCAN+U (U = 3 eV on Cu and 1.7 eV on Mn), with Bader's analysis of the density", "program": "our DFT code", "known_error": "In our tests on over 100 crystals, our DFT code's and VASP's mean charges of an element differed by 0.01 e in the median, and by about 0.3 e at most, in perchlorates, where our DFT code's match a calculation with all the electrons."}, "notes": ["A Bader charge is not an oxidation state: in a salt it's usually smaller, and in an alloy it also counts how the atoms share the space.", "Our own script averages the atoms' charges, and gives any maximum of the density on a bond between two like atoms of a non-metal or metalloid to those atoms.", "Electrons between the atoms, as in an electride, count as an atom's unless the density has a maximum there.", "The remaining notes are on the crystal's structure and ground state.", "r²SCAN+U can choose the wrong magnetic order, or give one to a crystal that really has none.", "With a U, an order of the d orbitals can distort a crystal far more than it really does."], "caution": "The crystal's structure or ground state is in some doubt; see the notes after the results.", "structure": {"cell": {"a": 9.316, "b": 5.37, "c": 6.61, "beta": 91}, "sites": [["Cu", "2a", 0, 0, 0], ["Mn", "4i", 0.3288, 0, 0.3323], ["F", "2d", 0, 0.5, 0.5], ["F", "4f", 0.25, 0.25, 0.5], ["F", "4i", 0.1515, 0, 0.1876], ["F", "8j", 0.0995, 0.2619, 0.8267]], "relaxed_in": "r²SCAN+U (U = 3 eV on Cu and 1.7 eV on Mn)", "starting_structure": "a calculated one, made by putting other elements into a structure from the Materials Project or the Crystallography Open Database and relaxing it with the learned potential PET-OMat"}, "values": {"mean_charges_e": {"Cu": 1.55, "Mn": 2.2, "F": -0.66}, "mean_basin_volumes_Å3": {"Cu": 8.4, "Mn": 6.8, "F": 14.6}}, "ground_state": {"method": "r²SCAN+U", "program": "our DFT code", "energy_above_hull_meV_per_atom": 54, "magnetic_order": "ferrimagnetic", "kind_of_order_is_decided_in_this_method": false}, "notes_on_the_results": {"notes": ["The basins leave out 7% of the cell, where the density is under 0.001 electrons per bohr³.", "The remaining notes are on the crystal's structure and ground state.", "The crystal's relaxation began in space group P-3m1 with 12 atoms in the primitive cell, and didn't keep that symmetry.", "The magnetic order is undecided, since the lowest states are too close to rank with confidence.", "The crystal comes out as a metal with its U, which suits insulators: a U favours moments, and an order of charges or orbitals that would open a gap can be missed."]}, "run_times": {"this_property": ["Our DFT code, r²SCAN+U single point with Bader charges (12 atoms, 486 k-points, spin-polarised): 39 s on 16 vCPUs (AMD EPYC)."]}}